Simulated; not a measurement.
{"formula": "Pt5AlSb", "space_group": "P4/mmm", "property": "band gap", "method": {"name": "HSE06, without phonons or spin–orbit coupling, but for the values that name the coupling", "program": "dft", "known_error": "In our tests HSE06 closed several narrow gaps, of up to 0.3 eV, and an optical one of 0.75 eV. A zero can also be false where the real crystal has a lower symmetry."}, "structure": {"cell": {"a": 3.963, "c": 7.435}, "sites": [["Pt", "1a", 0, 0, 0], ["Pt", "4i", 0, 0.5, 0.2539], ["Al", "1c", 0.5, 0.5, 0], ["Sb", "1b", 0, 0, 0.5]], "relaxed_in": "r²SCAN", "starting_structure": "a calculated one, made by putting other elements into a structure from the Materials Project or the Crystallography Open Database and relaxing it with the learned potential PET-OMat"}, "values": {"band_gap_eV": 0.0, "band_gap_with_spin_orbit_eV": 0.0}, "ground_state": {"method": "r²SCAN", "program": "dft", "energy_above_hull_meV_per_atom": 0, "band_gap_eV": 0.0, "band_gap_with_spin_orbit_eV": 0.0, "magnetic_order": "none"}, "notes_on_the_results": {"notes": ["When HSE06 is made self-consistent with spin–orbit coupling, there is still no gap."]}, "run_times": {"this_property": ["HSE06 single point with band energies (7 atoms, 128 k-points, bands at 3 k-points): 20 s on 16 vCPUs (AMD EPYC).", "r²SCAN+SOC single point with band energies (7 atoms, 216 k-points, with a search for the band edges over many further k-points): 11 s on 16 vCPUs (AMD EPYC).", "HSE06+SOC single point with band energies (7 atoms, 128 k-points, bands at 3 k-points): 99 s on 16 vCPUs (AMD EPYC).", "Together these used 35 vCPU-minutes."]}}